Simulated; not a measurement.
{"formula": "CaAuBi", "space_group": "F-43m", "property": "dilute substitutional solute", "of": {"solute": "Al"}, "method": {"name": "r²SCAN+rVV10 supercell, relaxed in a fixed cell and corrected for its strain", "program": "dft", "known_error": "In pure non-magnetic metals, plain r²SCAN missed 22 measured heats of solution by 0.13 eV on average and up to 0.5, 32 changes of volume by 0.6 Å³ and up to 3.8, with transition metals' the worst, and 18 bindings with a vacancy by 0.07 eV and up to 0.2, and all three heats at saturation were 0.3 to 0.7 eV too high; no compound was checked."}, "notes": ["One atom of Al took the place of one of Bi or Ca or Au in a supercell of 48 atoms that repeats every 11.9 Å, and the atoms were relaxed in the fixed cell. Each of three unlike sites was calculated.", "The values leave out spin–orbit coupling."], "caution": "The crystal's structure or ground state is in some doubt; see the notes after the results.", "structure": {"cell": {"a": 6.866}, "sites": [["Ca", "4a", 0, 0, 0], ["Au", "4c", 0.25, 0.25, 0.25], ["Bi", "4b", 0.5, 0.5, 0.5]], "relaxed_in": "r²SCAN+rVV10", "starting_structure": "a measured one from the Crystallography Open Database"}, "values": {"replaces": "Bi", "heat_of_solution_from_its_element_eV": -0.26, "chemical_potential_of_the_replaced_atom_for_that_heat_from_its_element_eV": -0.56, "heat_of_solution_at_saturation_eV": 0.41, "change_of_volume_Å3_per_solute_atom": -7.7}, "ground_state": {"method": "r²SCAN+rVV10", "program": "dft", "energy_above_hull_meV_per_atom": 0, "magnetic_order": "none"}, "notes_on_the_results": {"notes": ["Its heat of solution on Bi is −0.26 eV, counted from fcc Al (space group Fm-3m), so dissolving it gives off heat. That is for the growth of the host that favours the solute most, with a chemical potential, counted from the element at 0 K, of −0.56 eV for Bi, in equilibrium with solid Ca₅AuBi₃ from our own calculations and solid CaAu₂ from the Materials Project. The heat would be 0.43 eV on Ca and 1.71 eV on Au, in the growth that favours each. So those differences needn't be site preferences. The Al prefers the site of Bi to that of Ca by 1.57 eV where the host is grown poorest in Bi, the site of Bi to that of Ca by 0.13 eV where it is poorest in Ca, and the site of Bi to that of Ca by 0.69 eV where it is poorest in Au. At saturation the heat on Bi is 0.41 eV, with chemical potentials, counted from the elements at 0 K, of −0.51 eV for Al and −0.40 eV for Bi, in equilibrium with solid Ca₁₁AlBi₉ (structure by analogy), solid Ca₂Au₆Al₃ from OQMD and solid Ca₅AuBi₃ from our own calculations. That heat depends on how stable solid Ca₁₁AlBi₉, solid Ca₂Au₆Al₃ and solid Ca₅AuBi₃ really are, for which only a predicted structure was used. The higher the heat at saturation, the less dissolves.", "With the Al on Bi, relaxing moves the nearest atoms: 4 Au by 0.33 Å inwards; 6 Ca by 0.01 Å outwards. The Al stays on the site, and as nearest neighbours has 4 Au at 2.64 Å and 6 Ca at 3.45 Å. By the cell's stress and the host's bulk modulus, each atom of Al would shrink the crystal by 7.7 Å³, or 29% of a mean atom's volume. This state has no moments, and no run started with one on the solute.", "On Ca the Al would change the volume by −7.3 Å³, and has 4 Au at 2.62 Å and 6 Bi at 3.48 Å. On Au it would change the volume by +13.2 Å³, and has 4 Bi at 2.89 Å and 4 Ca at 3.13 Å.", "No site between the atoms was calculated. Each cell was relaxed again after the Al had been pushed 0.3 Å off its place, so that no symmetry could hold it. That gained no more than 0.02 eV. A lower form may still have been missed. Zero-point motion and the entropy of vibrations are left out.", "The remaining notes are on the crystal's structure and ground state.", "Learned potentials relaxed some other structures of this formula and put them higher, and DFT didn't calculate them, so one may still be lower."]}, "run_times": {"this_property": ["Choice of a supercell: 4 s on 16 vCPUs (AMD EPYC).", "r²SCAN+rVV10 single point, 3 runs (3 atoms, 2,000 k-points): 8 to 9 s each on 4 vCPUs (AMD EPYC), summing to 25 s.", "r²SCAN+rVV10 single point, 3 runs (48 atoms, 5×5×5 k-mesh): 53 to 59 s each on 16 vCPUs (AMD EPYC), summing to 2.9 min.", "r²SCAN+rVV10 relaxation in a fixed cell, 9 runs (48 atoms, 3×3×3 k-mesh): from 26 s (4 steps) to 2.1 min (5 steps) on 16 vCPUs (AMD EPYC), summing to 8.9 min.", "Together these used 3.2 vCPU-hours.", "Its runs, timed or not, include those on the perfect crystal, but not any shared ones behind its elements' energies and its competing phases."]}}